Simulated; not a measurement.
{"material": "amorphous Si₅₃Zr₂₃Ca₁₈Y₆ oxynitride with 17% N", "family": "silicate glasses and oxynitrides", "design": {"base": "Si", "second": "Ca", "second_percent": 18, "third": "Zr", "third_percent": 23, "fourth": "Y", "fourth_percent": 6, "nitrogen": 17}, "nominal_atomic_percent": {"Ca": 6.79, "N": 10.58, "O": 51.68, "Si": 20.0, "Y": 2.26, "Zr": 8.68}, "method": "One cell of this glass, which learned potentials quenched from the melt and DFT then relaxed. One cell's values scatter about the glass's. Springs kept the hot anions from pairing. So fast a quench leaves more disorder than a real glass has, and the composition may really crystallise or unmix. VASP then calculated the cells in r²SCAN+rVV10 at one k-point, without spin. A cell counts as relaxed if no force is over 0.15 eV/Å. A learned potential proposes how the ions follow a strain or a field, and directions in which it slides are pinned. That can leave one cell's modulus a fifth too high. The moduli are Voigt's averages, an upper bound. Neighbours are counted within 1.32 times the cation's usual distance to its three nearest anions, and their means are over the cations. The mean bond length averages each kind of bond's median. The formation energy is from the elements' crystals and molecules, whose runs had their own cutoff and k-meshes, with no correction. The electrons' responses are plain r²SCAN's. The spectrum is of independent electrons on a finer mesh, with the empty bands raised by HSE06's shift. Tauc's line is fitted where α is 30,000 to 200,000 per cm, and no gap is given where it ends well below the cells' lowest transitions. The index is at 633 nm, from ε∞ in a finite field, with that spectrum's dispersion.", "check_against_measurements": {"summary": "Against measurements on dense films and bulk glasses of oxides and oxynitrides, this method's mean error, and its root-mean-square error in a change, were: density 1% low and 5% (45 cases); Young's modulus 18% low and 21% (29 cases); index 1% high and 3% (34 cases); dielectric constant κ 3% low and 37% (76 cases); Tauc gap 13% low and 23% (31 cases, and 1 with no value). Over amorphous materials of all sorts, they were 1% high and 2% for 50 bond lengths, and 1% high and 13% for 53 coordination numbers. No formation energy or thermal conductivity was compared.", "properties": {"density": {"bar": "met", "least_change_taken_as_resolved": "12%"}, "Young's modulus": {"bar": "missed, with an error in a change of 21% (23% among films), against a bar of 11% and 64% for predicting no change", "least_change_taken_as_resolved": "26%"}, "refractive index": {"bar": "missed, with an error in a change of 4.1% among films, against a bar of 3.5% and 19% for predicting no change", "least_change_taken_as_resolved": "7%"}, "dielectric constant κ": {"bar": "missed, with an error in a change of 37% (45% among films), against a bar of 15% and 90% for predicting no change", "least_change_taken_as_resolved": "45%"}, "Tauc gap": {"bar": "missed, with an error in a change of 23%, against a bar of 9% and 39% for predicting no change", "least_change_taken_as_resolved": "26%"}, "mean bond length": {"bar": "missed, with an error in a change of 2.7% among films, against a bar of 2% and 22% for predicting no change", "least_change_taken_as_resolved": "4%"}, "mean coordination number": {"bar": "missed, with an error in a change of 13% (15% among films), against a bar of 10% and 69% for predicting no change", "least_change_taken_as_resolved": "17%"}}}, "atoms_in_the_cell": {"Ca": 7, "N": 11, "O": 52, "Si": 21, "Y": 1, "Zr": 9}, "density_g_per_cm3": 3.473, "youngs_modulus_gpa": 97.838, "mean_coordination": 4.763, "mean_bond_length_angstrom": 1.968, "formation_energy_ev_per_atom": -2.872, "bulk_modulus_gpa": 76.181, "shear_modulus_gpa": 38.041, "failures": [], "structure_from_the_learned_potential": {"cubic_cell_side_angstrom": 10.987, "positions_angstrom": {"Ca": [[5.464, 1.176, 7.601], [7.728, 4.188, 7.16], [8.189, 1.553, 9.765], [2.391, 10.744, 6.086], [6.918, 4.379, 3.219], [4.827, 5.881, 9.551], [5.05, 1.982, 0.956]], "N": [[7.098, 10.179, 2.806], [8.388, 1.56, 3.582], [6.419, 8.288, 0.609], [1.187, 4.295, 0.879], [5.627, 8.74, 4.302], [0.493, 6.362, 9.425], [5.75, 6.273, 2.228], [3.962, 3.983, 10.962], [7.791, 7.703, 6.588], [2.201, 2.482, 9.11], [9.883, 8.487, 8.414]], "O": [[9.908, 6.715, 5.621], [3.864, 10.585, 7.746], [9.863, 0.169, 6.833], [0.778, 6.984, 1.389], [7.272, 1.287, 0.995], [0.883, 0.123, 8.609], [10.745, 9.58, 10.736], [9.078, 3.957, 2.608], [3.77, 0.656, 4.338], [0.735, 4.322, 7.326], [0.056, 2.25, 2.998], [7.608, 1.888, 7.369], [6.421, 7.989, 8.925], [7.521, 3.586, 9.419], [9.476, 10.954, 1.753], [3.087, 8.623, 5.312], [6.979, 5.742, 10.775], [4.16, 2.389, 6.086], [1.092, 8.111, 3.667], [5.376, 10.145, 9.869], [6.265, 5.694, 7.818], [5.032, 7.689, 6.763], [1.119, 1.62, 6.591], [4.243, 6.392, 4.506], [7.633, 5.354, 5.062], [8.913, 5.649, 8.709], [4.934, 2.019, 9.563], [8.084, 10.085, 5.404], [9.641, 3.156, 5.198], [2.93, 2.056, 2.246], [3.413, 7.705, 2.426], [9.192, 7.493, 10.51], [1.895, 3.81, 4.953], [5.33, 2.767, 3.536], [1.639, 10.894, 3.039], [10.238, 2.181, 8.629], [1.564, 6.513, 5.761], [2.947, 6.394, 10.955], [8.032, 9.907, 9.973], [4.189, 10.793, 1.912], [6.184, 1.0, 5.374], [3.793, 4.182, 8.221], [0.63, 9.078, 5.979], [2.946, 0.034, 10.218], [3.149, 8.565, 9.382], [8.411, 6.413, 1.813], [9.491, 4.537, 10.911], [0.783, 1.232, 0.067], [8.266, 7.943, 4.061], [1.772, 9.18, 1.159], [0.246, 5.085, 3.417], [3.209, 5.11, 2.356]], "Si": [[9.441, 9.039, 9.983], [3.824, 10.033, 9.245], [7.258, 9.251, 4.225], [8.154, 4.883, 10.031], [1.561, 7.996, 5.218], [9.938, 6.884, 9.111], [8.287, 6.786, 5.253], [3.084, 0.567, 2.854], [3.764, 3.139, 9.519], [1.767, 7.97, 2.233], [4.555, 7.844, 5.241], [6.57, 9.058, 10.116], [8.004, 0.541, 2.245], [1.724, 0.986, 9.74], [6.955, 6.734, 1.145], [9.588, 2.747, 3.573], [6.456, 7.237, 7.46], [4.242, 6.293, 2.872], [4.928, 1.808, 4.739], [10.959, 1.111, 7.647], [2.77, 4.913, 0.686]], "Y": [[0.375, 3.995, 9.596]], "Zr": [[8.243, 1.147, 5.657], [0.375, 10.825, 1.388], [10.218, 5.468, 1.671], [0.244, 5.042, 5.486], [2.426, 3.255, 6.905], [9.602, 8.945, 6.486], [1.604, 3.519, 2.872], [5.368, 9.193, 2.226], [1.568, 7.773, 10.394]]}}, "structure_relaxed_by_dft": {"cubic_cell_side_angstrom": 10.977, "positions_angstrom": {"Ca": [[5.468, 1.169, 7.601], [7.682, 4.182, 7.145], [8.173, 1.58, 9.772], [2.388, 10.727, 6.081], [6.945, 4.346, 3.188], [4.799, 5.904, 9.536], [5.026, 1.991, 0.949]], "N": [[7.077, 10.186, 2.807], [8.377, 1.572, 3.59], [6.413, 8.275, 0.613], [1.169, 4.301, 0.879], [5.62, 8.726, 4.281], [0.49, 6.367, 9.419], [5.742, 6.225, 2.208], [3.942, 3.99, 10.951], [7.79, 7.676, 6.563], [2.211, 2.461, 9.093], [9.849, 8.494, 8.409]], "O": [[9.909, 6.706, 5.605], [3.861, 10.584, 7.741], [9.856, 0.161, 6.822], [0.772, 6.996, 1.393], [7.24, 1.321, 1.004], [0.874, 0.112, 8.607], [10.748, 9.578, 10.733], [9.098, 3.939, 2.575], [3.762, 0.664, 4.342], [0.727, 4.311, 7.323], [0.071, 2.224, 3.001], [7.609, 1.884, 7.363], [6.444, 8.005, 8.905], [7.491, 3.591, 9.395], [9.443, 10.968, 1.732], [3.087, 8.608, 5.309], [6.962, 5.747, 10.748], [4.181, 2.404, 6.09], [1.095, 8.093, 3.677], [5.373, 10.14, 9.878], [6.25, 5.697, 7.82], [5.033, 7.697, 6.759], [1.123, 1.614, 6.587], [4.257, 6.375, 4.507], [7.635, 5.332, 5.041], [8.898, 5.657, 8.689], [4.937, 2.031, 9.548], [8.082, 10.063, 5.392], [9.67, 3.188, 5.182], [2.923, 2.048, 2.232], [3.419, 7.699, 2.439], [9.185, 7.496, 10.513], [1.894, 3.793, 4.945], [5.327, 2.765, 3.529], [1.635, 10.868, 3.065], [10.223, 2.172, 8.625], [1.573, 6.481, 5.771], [2.936, 6.405, 10.966], [8.025, 9.916, 9.987], [4.182, 10.789, 1.908], [6.177, 0.978, 5.361], [3.771, 4.204, 8.224], [0.641, 9.056, 5.994], [2.942, 0.02, 10.218], [3.18, 8.536, 9.374], [8.402, 6.384, 1.804], [9.468, 4.524, 10.883], [0.785, 1.232, 0.077], [8.253, 7.925, 4.033], [1.784, 9.188, 1.17], [0.248, 5.078, 3.41], [3.191, 5.109, 2.358]], "Si": [[9.436, 9.046, 9.984], [3.827, 10.018, 9.24], [7.249, 9.236, 4.209], [8.135, 4.886, 10.005], [1.566, 7.965, 5.23], [9.926, 6.889, 9.103], [8.287, 6.772, 5.227], [3.074, 0.564, 2.857], [3.758, 3.142, 9.512], [1.772, 7.973, 2.24], [4.558, 7.835, 5.232], [6.571, 9.054, 10.115], [7.977, 0.559, 2.247], [1.721, 0.975, 9.737], [6.948, 6.717, 1.143], [9.593, 2.745, 3.568], [6.458, 7.237, 7.447], [4.246, 6.273, 2.874], [4.926, 1.809, 4.739], [10.946, 1.104, 7.638], [2.751, 4.916, 0.691]], "Y": [[0.364, 3.987, 9.583]], "Zr": [[8.225, 1.126, 5.653], [0.362, 10.826, 1.404], [10.228, 5.46, 1.648], [0.221, 5.017, 5.48], [2.43, 3.258, 6.902], [9.602, 8.936, 6.477], [1.61, 3.508, 2.884], [5.356, 9.191, 2.21], [1.569, 7.775, 10.382]]}}, "run_times": ["melt and quench on the learned potential PET-MAD-S 1.6 (with VASP's single points, to correct its pressure), 6 runs (95 to 101 atoms): 4,127 to 8,239 s each on 4 vCPUs (AMD EPYC, Intel Xeon).", "r²SCAN+rVV10 relaxation in VASP, 6 runs (95 to 101 atoms): 230 to 1,354 s each on 16 vCPUs (AMD EPYC, Intel Xeon).", "r²SCAN response to a field in VASP, 4 runs (95 to 101 atoms): 712 to 2,716 s each on 16 vCPUs (AMD EPYC, Intel Xeon).", "r²SCAN+rVV10 force constants in VASP, 4 runs (95 to 101 atoms): 374 to 827 s each on 16 vCPUs (AMD EPYC, Intel Xeon).", "r²SCAN+rVV10 elastic constants in VASP, 6 runs (95 to 101 atoms): 710 to 1,462 s each on 16 vCPUs (AMD EPYC, Intel Xeon).", "HSE06 levels in VASP, 4 runs (95 to 101 atoms): 199 to 212 s each on 16 vCPUs (AMD EPYC).", "r²SCAN optical spectrum in VASP, 4 runs (95 to 101 atoms): 436 to 775 s each on 16 vCPUs (AMD EPYC, Intel Xeon)."]}